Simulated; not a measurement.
{"formula": "Mo4ZnGeC2", "space_group": "P-6m2", "property": "relaxed structure and formation energy", "method": {"name": "r²SCAN", "program": "dft", "known_error": "On alloys and other crystals with few anions or none in our tests, it missed measured formation enthalpies by 0.05 eV per atom and volumes by 1.5% on average. Its competing phases and elements may have used any of our builds. Put on one zero, their energies agreed within 0.13 meV per atom in nine of ten, but about one magnetic run in fifty ended in another state."}, "notes": ["A learned potential took the relaxation's first steps, and DFT finished it. No distortion of lower symmetry was looked for, except any that an order of spins or orbitals brings, so the crystal may be unstable against one.", "The hull is built from a list of measured and predicted phases of these elements, in the same method. Most of those were relaxed by a learned potential and then loosely by DFT, which in a few left the potential's cell as it was.", "In our tests the cohesive energies of 22 transition metals missed by 0.4 eV per atom on average, and a compound carries its elements' errors in proportion.", "The states at the Fermi level are averaged over about 0.1 eV.", "A label such as Mo1 counts that element's sites, in the structure's order.", "Our list of phases has no other structure of this formula, so none was compared."], "values": {"formation_energy_eV_per_atom": -0.037, "energy_above_hull_meV_per_atom": 106, "cohesive_energy_eV_per_atom": 5.42, "band_gap_eV": 0.0, "states_at_fermi_level_per_eV_per_atom": 0.45, "unenhanced_sommerfeld_coefficient_mJ_per_K2_per_mol_of_atoms": 1.06, "density_g_per_cm3": 8.57, "volume_Å3_per_atom": 13.23, "magnetic_order": "none", "dimensions_of_bonding": 3, "is_polar": false, "nearest_neighbours_Å": {"Mo–C": 2.1, "Mo–Ge": 2.66, "Mo–Zn": 2.79}, "neighbours": {"Mo1": "3 C at 2.14 Å, 3 Ge at 2.66 Å and 9 Mo (3 at 2.90 and 6 at 3.09 Å)", "Mo2": "3 C at 2.10 Å, 3 Zn at 2.79 Å and 9 Mo (3 at 2.90 and 6 at 3.09 Å)", "Zn": "6 Mo at 2.79 Å and 6 Zn at 3.09 Å [anticuboctahedron]", "Ge": "6 Mo at 2.66 Å and 6 Ge at 3.09 Å [distorted anticuboctahedron]", "C": "6 Mo (3 at 2.10 and 3 at 2.14 Å) [CMo₆ octahedron, angles 86 to 95°]"}, "lowest_mixture_of_other_formulas": [{"formula": "MoC", "space_group": "P-6m2", "share_of_atoms": 0.5, "formation_energy_eV_per_atom": -0.159, "structure_is_from": "the Materials Project"}, {"formula": "Mo3Ge", "space_group": "Pm-3n", "share_of_atoms": 0.233, "formation_energy_eV_per_atom": -0.155, "structure_is_from": "the Materials Project"}, {"formula": "MoZn3", "space_group": "Pm-3m", "share_of_atoms": 0.167, "formation_energy_eV_per_atom": -0.078, "structure_is_from": "OQMD"}, {"formula": "MoGe2", "space_group": "Pnma", "share_of_atoms": 0.1, "formation_energy_eV_per_atom": -0.144, "structure_is_from": "the Materials Project"}], "energy_above_that_mixture_meV_per_atom": 106}, "structure": {"cell": {"a": 3.086, "c": 12.83}, "sites": [["Mo", "2g", 0, 0, 0.3455], ["Mo", "2h", "1/3", "2/3", 0.1672], ["Zn", "1a", 0, 0, 0], ["Ge", "1d", "1/3", "2/3", 0.5], ["C", "2i", "2/3", "1/3", 0.2531]], "relaxed_in": "r²SCAN", "before_relaxation": {"source": "a calculated one from the Open Quantum Materials Database", "space_group": "P-6m2", "cell": {"a": 3.092, "c": 12.994}, "sites": [["Mo", "2g", 0, 0, 0.3447], ["Mo", "2h", "1/3", "2/3", 0.1668], ["Zn", "1a", 0, 0, 0], ["Ge", "1d", "1/3", "2/3", 0.5], ["C", "2i", "2/3", "1/3", 0.2528]]}}, "notes_on_the_results": {"notes": ["Through its 3 C, each Mo shares edges with 3 Mo, and corners with 9 Mo (Mo–C–Mo 92 to 178°). That count leaves out Zn and Ge.", "The formation energy is relative to bcc Mo, hcp Zn, diamond Ge and graphite.", "No lower state came from starting with parallel spins."]}, "run_times": {"relaxation_and_ground_state": ["The learned potential PET-MAD, first guess at the structure, which DFT may not use (8 atoms): 10 s on 4 vCPUs (Intel Xeon).", "r²SCAN single point, 5 runs (8 atoms): from 5 s (432 k-points, light settings) to 9 s (1,024 k-points) on 4 vCPUs (AMD EPYC), summing to 36 s.", "r²SCAN relaxation (8 atoms, 432 k-points, 6 steps): 10 s on 4 vCPUs (AMD EPYC).", "r²SCAN relaxation (8 atoms, 1,024 k-points, 5 steps): 6 s on 16 vCPUs (AMD EPYC).", "r²SCAN single point with band energies (8 atoms, 507 k-points, bands at 164 k-points): 13 s on 4 vCPUs (AMD EPYC).", "Together these used 6.2 vCPU-minutes."]}}